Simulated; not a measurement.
{"formula": "Ce2Ti2O5S2", "space_group": "I4/mmm", "property": "dielectric response", "method": {"name": "PBEsol+U (U = 4 eV on Ce) perturbation theory, at 0 K, in its magnetic order", "program": "dft", "known_error": "In our tests of PBEsol on magnetic insulators, nearly all with a U, the electronic permittivity was typically 17% above the measured one (17 crystals, whose mean errors ran from 5 to 40%), and the static one typically 15% off, mostly too high, and at worst by about 43% (19, many measured at room temperature)."}, "notes": ["HSE06, or a U, can also open a gap in a crystal that is really a metal, and an insulator's response then doesn't apply to it.", "The indices and the reflectance, at normal incidence, hold well below the gap and above the vibrations, and the polarisability is by Clausius and Mossotti's relation. A single permittivity is a mean over directions, and the single index and the reflectance follow from the mean electronic permittivity. The principal indices are listed lowest first, and the birefringence is their spread.", "Tensors have x along a and y in the plane of a and b, and a Born tensor is that of the atom at its site's listed position, with a row for each direction of the field. An element's sites are numbered in the structure's order.", "The listed frequencies are harmonic, at Γ and transverse, with each degenerate set given once, and a negative one is imaginary. Stability away from Γ wasn't calculated.", "The remaining notes are on the crystal's structure and ground state.", "r²SCAN leaves the 4f electron of trivalent Ce at the Fermi level, which can make an insulator a metal. A partly filled 4f shell has several states in r²SCAN, and a calculation can end in one that is up to 0.1 eV per atom above the lowest.", "Without a U, r²SCAN can turn an insulating oxide or halide with moments into a metal.", "r²SCAN can give a metal moments that are too large, or that the real one lacks, and can choose the wrong order."], "caution": "Some of these results are doubtful; see the notes after them.", "structure": {"cell": {"a": 3.861, "c": 23.313}, "sites": [["Ce", "4e", 0, 0, 0.3355], ["Ti", "4e", 0, 0, 0.077], ["O", "2a", 0, 0, 0], ["O", "8g", 0, 0.5, 0.0966], ["S", "4e", 0, 0, 0.2034]], "relaxed_in": "r²SCAN", "starting_structure": "a calculated one, made by putting other elements into a structure from the Materials Project or the Crystallography Open Database and relaxing it with the learned potential PET-OMat"}, "values": {"static_permittivity": null, "electronic_permittivity": 7.39, "ionic_permittivity": null, "refractive_index": 2.72, "principal_refractive_indices": [2.664, 2.745, 2.745], "birefringence": 0.082, "reflectance_below_the_gap": 0.214, "electronic_polarisability_Å3_per_formula_unit": 27.9, "static_permittivity_tensor": null, "electronic_permittivity_tensor": [[7.54, 0, 0], [0, 7.54, 0], [0, 0, 7.1]], "born_charges_e": [{"site": "Ce", "mean": 3.77, "tensor": [[4.03, 0, 0], [0, 4.03, 0], [0, 0, 3.24]]}, {"site": "Ti", "mean": 7.03, "tensor": [[6.74, 0, 0], [0, 6.74, 0], [0, 0, 7.61]]}, {"site": "O1", "mean": -3.5, "tensor": [[-0.8, 0, 0], [0, -0.8, 0], [0, 0, -8.91]]}, {"site": "O2", "mean": -3.25, "tensor": [[-2.33, 0, 0], [0, -5.39, 0], [0, 0, -2.03]]}, {"site": "S", "mean": -2.55, "tensor": [[-2.65, 0, 0], [0, -2.65, 0], [0, 0, -2.34]]}], "infrared_active_frequencies_cm-1": [-78, 164, 184, 215, 229, 242, 411, 453, 859], "permittivity_that_each_adds": null, "other_optical_frequencies_cm-1": [-66, 60, 122, 203, 257, 262, 274, 290, 346, 452, 550], "highest_polar_longitudinal_frequency_cm-1": 1004}, "ground_state": {"method": "r²SCAN", "program": "dft", "energy_above_hull_meV_per_atom": 0, "magnetic_order": "ferromagnetic"}, "notes_on_the_results": {"notes": ["In r²SCAN the gap is under 0.3 eV, so the crystal was relaxed again in PBEsol+U, with a U of 4 eV on Ce. These results are for that crystal, and the structure that is given is the one from which it began. The new cell is 1.3% smaller, and its gap on the k-mesh is 0.57 eV.", "The least direct gap is only 0.94 eV in PBEsol+U, whose gaps are usually too narrow, so the electronic permittivity and the figures that follow from it may be too large. In our tests r²SCAN's ε∞ was 7% above measurement in GaAs, but 29% in Cu₂O, whose band edge has d states.", "The static permittivity is too unsure to count as a result. A vibration at Γ is imaginary, at 78i cm⁻¹, so in PBEsol+U the crystal would distort, unless zero-point motion or heat holds it. The ions' response holds only at a minimum. Moving the atoms along the vibration at 78i cm⁻¹ would lower the space group to Imm2 or Fmm2, or further, depending on how its components are combined. From the electrons and the real vibrations alone, the static permittivity would be 27.1 in the plane of a and b and 25.9 along c, with a mean of 26.7.", "The lowest optical vibration's kinetic energy is 72% Ti and 19% O, and the highest one's 89% O.", "By site, the lowest vibration's kinetic energy is 72% Ti and 18% O2.", "The crystal has no gap in r²SCAN, and a separate run found one of 0.81 eV in HSE06.", "With so narrow a gap the electronic permittivity can be far off.", "The structure's symmetry forbids piezoelectricity."]}, "run_times": {"this_property": ["r²SCAN+U single point, 4 runs (11 atoms, spin-polarised): from 31 s to 36 s (both of those: 49 k-points) on 4 vCPUs (AMD EPYC), summing to 2.2 min.", "r²SCAN+U search for the lowest filling of the orbitals, 2 runs (11 atoms, 15 k-points, spin-polarised, light settings): 24 to 30 s each on 4 vCPUs (AMD EPYC).", "r²SCAN+U relaxation, 2 runs (11 atoms, spin-polarised): 2.4 min (585 k-points, 4 steps) and 2.5 min (256 k-points, 8 steps) on 16 vCPUs (AMD EPYC).", "PBEsol+U single point, 6 runs (11 atoms, spin-polarised): from 7 s (49 k-points, light settings) to 39 s (392 k-points) on 4 vCPUs (AMD EPYC), summing to 1.8 min.", "PBEsol+U search for the lowest filling of the orbitals, 2 runs (11 atoms, spin-polarised, light settings): 4 s (25 k-points) and 7 s (15 k-points) on 4 vCPUs (AMD EPYC).", "PBEsol+U relaxation (11 atoms, 120 k-points, spin-polarised, 9 steps): 38 s on 16 vCPUs (AMD EPYC).", "PBEsol+U single point with band energies (11 atoms, 256 k-points, bands at 92 k-points, spin-polarised): 12 s on 16 vCPUs (AMD EPYC).", "PBEsol+U single point with band energies (11 atoms, 256 k-points, bands at 15 k-points, spin-polarised): 24 s on 4 vCPUs (AMD EPYC).", "PBEsol+U DFPT Γ-point phonons, permittivity and Born charges with their ground state (11 atoms, 128 k-points, 512-point k-mesh for the field's response in a reduced basis, spin-polarised): 17 min on 16 vCPUs (AMD EPYC).", "Together these used 6.5 vCPU-hours."]}}